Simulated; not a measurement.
{"formula": "Y2IrPtGa4", "space_group": "Amm2", "property": "plasma frequency and Fermi velocity", "method": {"name": "r²SCAN", "program": "The DFT code and BoltzTraP2 26.3.1", "known_error": "In our tests on 28 metals, its plasma frequencies missed the measured ones by 13% in the median and were mostly too high, most of all in the magnets Fe and FeSn, at 1.7 and 2.6 times the measured."}, "notes": ["BoltzTraP2 interpolated the bands from 630 irreducible k-points. The sums over the Fermi surface are at 300 K, without spin–orbit coupling. The plasma frequency is Drude's, unscreened. All electrons are taken to have one mean free path λ, which isn't calculated. Correlations that make electrons heavier are left out."], "values": {"plasma_frequency_eV": 4.32, "rms_fermi_velocity_1e5_m_per_s": 5.28, "resistivity_times_mean_free_path_1e-16_ohm_m2": 14.9, "lowest_plasma_frequency_eV": 3.61, "highest_plasma_frequency_eV": 5.13, "resistivity_times_mean_free_path_along_best_axis_1e-16_ohm_m2": 10.8, "resistivity_times_mean_free_path_along_worst_axis_1e-16_ohm_m2": 20.5}, "structure": {"cell": {"a": 6.687, "b": 4.311, "c": 10.162}, "sites": [["Y", "2a", 0, 0, 0], ["Y", "2b", 0.5, 0, 0.1646], ["Ir", "2a", 0, 0, 0.2873], ["Pt", "2b", 0.5, 0, 0.8768], ["Ga", "4c", 0.1946, 0, 0.7164], ["Ga", "4c", 0.3028, 0, 0.4469]], "relaxed_in": "r²SCAN", "starting_structure": "a calculated one from the Open Quantum Materials Database"}, "ground_state": {"method": "r²SCAN", "program": "dft", "energy_above_hull_meV_per_atom": 14, "magnetic_order": "none"}, "notes_on_the_results": {"notes": ["The plasma frequency is 5.13 eV along b, 4.08 along c and 3.61 along a, with a root mean square of 4.32. On their own k-mesh, these sums have 0.47 states per eV and atom at the Fermi level.", "The resistivity times λ is 10.8 × 10⁻¹⁶ Ω m² along b, 16.7 along c and 20.5 along a, with a harmonic mean of 14.9."]}, "run_times": {"this_property": ["r²SCAN single point with band energies (8 atoms, 288 k-points, bands at 102 k-points): 26 s on 4 vCPUs (AMD EPYC).", "r²SCAN single point with band energies, 4 runs (8 atoms, 288 k-points): from 13 s (bands at 240 k-points) to 21 s (bands at 320 k-points) on 16 vCPUs (AMD EPYC), summing to 73 s.", "BoltzTraP2, band interpolation and Boltzmann transport, 3 runs (8 atoms, 5 bands): from 4 s (102 irreducible k-points) to 7 s (630 irreducible k-points) on 4 vCPUs (AMD EPYC), summing to 16 s.", "Together these used 22 vCPU-minutes."]}}